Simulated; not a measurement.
{"formula": "ZnGaF6", "space_group": "R-3", "property": "refractive index and optical absorption", "method": {"name": "r²SCAN by independent particles, moved to HSE06's gap, without excitons, local fields, phonons or spin–orbit coupling", "program": "dft", "known_error": "We have no test on magnets, and in our tests on 54 other crystals with direct gaps over 1.2 eV, it missed the refractive index measured below the gap by 3% on average."}, "notes": ["The onsets share the error of HSE06's gap. We have no test on such magnets, and in our tests on 44 magnetic insulators of 3d metals HSE06 missed the measured gap by 0.7 eV on average.", "Coordinates of k are in the reciprocal axes of the conventional cell.", "The remaining notes are on the crystal's structure and ground state.", "By the formula's charges, its anions' p bands have holes, which r²SCAN tends to spread too far. A real crystal would probably trap those, on single anions or between two, and so have a wider gap.", "r²SCAN can choose the wrong magnetic order, or give one to a crystal that really has none."], "caution": "Some of these results are doubtful; see the notes after them.", "structure": {"cell": {"a": 4.935, "c": 13.279}, "sites": [["Zn", "3a", 0, 0, 0], ["Ga", "3b", 0, 0, 0.5], ["F", "18f", 0.0046, 0.3711, 0.2486]], "relaxed_in": "r²SCAN", "starting_structure": "a calculated one from the Alexandria database"}, "values": {"refractive_index_at_long_wavelengths": 2.38, "electronic_permittivity": 5.91, "refractive_index_at_589_nm": 1.71, "refractive_index_at_589_nm_by_polarisation": {"across c": 1.5, "along c": 1.54}, "birefringence_at_long_wavelengths": 1.144, "birefringence_at_589_nm": 0.854, "abbe_number": null, "onset_of_direct_absorption_at_1_per_μm_eV": 1.29, "onset_above_band_gap_eV": 0.18, "onset_of_direct_absorption_at_10_per_μm_eV": 1.37, "direct_absorption_at_589_nm_per_μm": 30, "efficiency_of_an_ideal_solar_cell_0.5_μm_thick_by_direct_absorption_percent": 26.7}, "ground_state": {"method": "r²SCAN", "program": "dft", "energy_above_hull_meV_per_atom": 82, "magnetic_order": "ferromagnetic", "kind_of_order_is_decided_in_this_method": false}, "notes_on_the_results": {"notes": ["Every transition is moved up by 1.05 eV, which makes the least direct gap 1.29 eV, as in HSE06. The band gap in HSE06 is 1.10 eV, and without phonons nothing is absorbed between the two.", "The transition across r²SCAN's least direct gap, at a point near k = (0.27, 0.09, 1.06), is forbidden or nearly so: its Kane energy 2|p|²/m is under 0.01 eV. No transition at that point up to 3.0 eV higher has a mean Kane energy of 1 eV. But absorption is strong just above that gap, so the transition across the least direct gap doesn't describe the edge.", "The polarisations' onsets lie close together: their spread, from where one reaches 1 per μm to where all do, is 0.03 eV.", "Up to 8 eV, the mean ε₂, smoothed by 0.1 eV, has peaks of 10 at 1.7 eV and 0.74 at 4.2 eV.", "Light of 589 nm lies above the direct gap, so the index there is the real part of a complex one, which we haven't tested and which can change fast with the wavelength. The mean index doesn't rise from 656 nm to 486, where it is 2.03 and 1.28, so it has no Abbe number.", "The mean indices, the absorption, its onsets and the efficiency are from n and k averaged over the three principal polarisations, whose permittivities are the eigenvalues of the complex tensor. The electronic permittivity is the mean of those eigenvalues in the static limit, and so needn't be the mean index squared. At 589 nm the three polarisations have indices of 1.34, 1.56 and 2.21, and coefficients 4πk/λ of 6.6, 63 and 21 per μm. The calculated state has less symmetry than the space group, so the principal polarisations aren't those that the space group singles out, and this spectrum is that of one domain. A figure across c is from ε averaged over that plane. Where the polarisations differ much, a real film or powder can be far from their mean, depending on its grains' size and orientation. Strong transitions at lower photon energies push at least one polarisation's ε₁ near or below zero there. Local fields and those transitions' lifetimes would move and weaken that resonance, so the values at this wavelength are only rough.", "Sunlight (AM1.5G) offers 44.2 mA/cm² above the band gap of 1.10 eV, of which a film 500 nm thick on a mirror, with no reflection at its front, absorbs 36.1 by direct transitions. With only the radiative loss of a perfect absorber with that gap, a film's efficiency would be 26.7%. That is as uncertain as the absorption near the edge.", "The shift exceeds the gap that it corrects, so the strength of the absorption near the edge is uncertain. Where that absorption is strong, the index is uncertain too, even at long wavelengths. In a magnet one shift for all transitions is crude, and those within an ion's own shell, which colour many such crystals, are missing. Its magnetic order, with its orbitals, has less symmetry than the given structure, and so adds to any difference between polarisations. Domains, or warmth, would average that part out.", "The order of its orbitals, or a slight distortion, splits polarisations that the given structure makes alike, so the spread of the onsets is unsure, and the birefringence may owe something to that order.", "The remaining notes are on the crystal's structure and ground state.", "The magnetic order is undecided, since the lowest states are too close to rank with confidence.", "A distortion to a lower symmetry strains the crystal by up to 2.9% and shifts atoms by up to 0.05 Å, which is averaged out in the structure that is given."]}, "run_times": {"this_property": ["HSE06 single point with band energies (8 atoms, 80 k-points, bands at 7 k-points, spin-polarised): 28 s on 16 vCPUs (Intel Xeon).", "r²SCAN single point with independent-particle optics (8 atoms, 900 k-points, 57 bands, k·p interpolation between the k-points, spin-polarised): 1.8 min on 16 vCPUs (Intel Xeon).", "r²SCAN single point with independent-particle optics (8 atoms, 900 k-points, 1 k-point for the optics, 10 empty bands, spin-polarised): 81 s on 16 vCPUs (Intel Xeon).", "Together these used 58 vCPU-minutes."]}}